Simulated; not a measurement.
{"formula": "Nd4Sb3", "space_group": "I-43d", "property": "optical response and colour of a metal", "method": {"name": "r²SCAN+rVV10", "program": "our DFT code", "known_error": "In our tests on 21 metals, its reflectance near 633 nm missed the measured one by 4 percentage points in the median, but by 19 to 28 in copper, TiN and AuAl₂, and in an earlier test by 38 in VN."}, "notes": ["The spectrum is that of independent particles, without local fields or spin–orbit coupling. The free electrons' damping isn't calculated, but taken as 0.1 eV. The transitions between bands are smeared by 0.1 eV, and their lifetimes, which would smooth peaks and dips, are left out.", "A reflectance is a flat surface's at normal incidence, and the colour is that of its mirror reflection in daylight. They and ε are means over polarisations. The film is free-standing and has that mean ε, and the sunlight is AM1.5G. The sphere is far smaller than the wavelength, and a value for a range is a mean over photon energy. The dip is the lowest clear local minimum from 390 to 750 nm, and its place is only rough.", "The 4f electrons of Nd are held in the core, so every transition from or to them is missing.", "The lowest plasmon is taken as the first energy at which ε₁ rises through zero with an ε₂ under 2, or under 5 if that zero is sharp. The strongest peak of energy loss can lie far higher. Over 8 eV ε₁ often grazes zero, so the plasmon can be many eV wide, and another zero could have counted. Its energy hasn't been tested against measurement.", "The remaining notes are on the crystal's structure and ground state.", "Nd is calculated as trivalent, with its 4f electrons held in the core, so their moment and levels are left out. Its PAW file is pslibrary's, regenerated with an added f projector that was set by agreement with VASP.", "The ground state's values with spin–orbit coupling are our DFT code's without it, plus the changes that VASP finds in r²SCAN, since our DFT code can't add it with our PAW files that hold 4f electrons in the core."], "structure": {"cell": {"a": 9.46}, "sites": [["Nd", "16c", 0.0704, 0.0704, 0.0704], ["Sb", "12a", 0.375, 0, 0.25]], "relaxed_in": "r²SCAN+rVV10", "starting_structure": "a measured one from the Crystallography Open Database"}, "values": {"unscreened_plasma_energy_of_free_electrons_eV": 2.29, "lowest_plasmon_eV": 14.44, "interband_onset_eV": null, "reflectance_percent": {"450 nm": 38, "550 nm": 34, "633 nm": 37, "650 nm": 38}, "permittivity_at_633_nm": {"ε1": 3.5, "ε2": 9.7}, "dip_in_reflectance": {"wavelength_nm": 520, "reflectance_percent": 32}, "interband_ε2": {"0.5 eV": 63, "0.75 eV": 12, "1 eV": 15, "1.25 eV": 17, "1.5 eV": 13, "2 eV": 9.4, "3 eV": 11, "5 eV": 9.9}, "colour_CIELAB": {"L*": 65, "a*": 5, "b*": -4, "C*": 7}, "sunlight_absorbed_by_an_opaque_piece_percent": 55, "daylight_through_a_10_nm_film_percent": 43, "absorption_of_a_small_sphere_in_water_um2_per_um3": {"400 to 700 nm": 15, "700 to 1350 nm": 8.9}, "mean_interband_ε2_from_800_to_2500_nm": 19}, "ground_state": {"method": "r²SCAN+rVV10", "program": "our DFT code", "energy_above_hull_meV_per_atom": 9, "magnetic_order_without_4f_moments": "none"}, "notes_on_the_results": {"notes": ["The mean ε₁ first rises through zero at 0.92 eV, but with an ε₂ of 13 that is too damped to count as a plasmon. The lowest zero that is sharp, or has little loss, is the plasmon at 14.44 eV.", "Up to 8 eV, the mean ε₂ of the transitions between bands has local peaks of 17 at 1.2 eV and 13 at 3.8 eV. It is already over 1 at 0.3 eV, the lowest energy that is looked at, so no onset is given. A clear window, in which it stays under 1 just above the plasmon, is looked for only where the plasmon lies under 5 eV.", "Between 0.5 and 5 eV, a small sphere of it in water absorbs with its most prominent peak at 2.20 eV, where its cross-section for each volume is 15 μm² per μm³ and ε is 4.5 + 9.0i. By 5 eV that cross-section has risen further, to 52. The sphere's plasmon needs ε₁ near −3.5 and a small ε₂."]}, "run_times": {"this_property": ["Our DFT code, r²SCAN+rVV10 single point with independent-particle optics (14 atoms, 6×6×6 k-mesh, 154 empty bands): 30 min on 4 vCPUs (AMD EPYC)."]}}